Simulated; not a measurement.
{"formula": "Ba2AuTeSe5", "space_group": "Cmc2_1", "property": "band gap", "method": {"name": "HSE06, without phonons or spin–orbit coupling, but for the values that name the coupling", "program": "dft", "known_error": "In our tests HSE06 closed several narrow gaps, of up to 0.3 eV, and an optical one of 0.75 eV. A zero can also be false where the real crystal has a lower symmetry."}, "notes": ["The calculation keeps the crystal's symmetry, so it could miss a gap that needs orbitals or charges to order, or atoms to pair."], "structure": {"cell": {"a": 4.204, "b": 18.989, "c": 12.958}, "sites": [["Ba", "4a", 0, 0.117, 0], ["Ba", "4a", 0, 0.1216, 0.3835], ["Au", "4a", 0, 0.4742, 0.2575], ["Te", "4a", 0, 0.2079, 0.688], ["Se", "4a", 0, 0.0377, 0.6553], ["Se", "4a", 0, 0.2889, 0.0413], ["Se", "4a", 0, 0.2936, 0.3381], ["Se", "4a", 0, 0.3457, 0.6922], ["Se", "4a", 0, 0.4968, 0.9438]], "relaxed_in": "r²SCAN+rVV10", "starting_structure": "a calculated one from the Alexandria database"}, "values": {"band_gap_eV": 0.0, "band_gap_with_spin_orbit_eV": 0.0}, "ground_state": {"method": "r²SCAN+rVV10", "program": "dft", "energy_above_hull_meV_per_atom": 73, "band_gap_eV": 0.0, "band_gap_with_spin_orbit_eV": 0.0, "magnetic_order": "none"}, "notes_on_the_results": {"notes": ["When HSE06 is made self-consistent with spin–orbit coupling, there is still no gap."]}, "run_times": {"this_property": ["HSE06 single point with band energies (18 atoms, 60 k-points, bands at 8 k-points): 2.6 min on 32 vCPUs (Intel Xeon).", "r²SCAN+SOC single point with band energies (18 atoms, 81 k-points, with a search for the band edges over many further k-points): 57 s on 16 vCPUs (AMD EPYC).", "HSE06+SOC single point with band energies (18 atoms, 60 k-points, bands at 3 k-points): 66 min on 8 vCPUs (Intel Xeon).", "r²SCAN single point (18 atoms, 20 k-points): 28 s on 4 vCPUs (Intel Xeon).", "r²SCAN single point (18 atoms, 180 k-points): 23 s on 16 vCPUs (AMD EPYC).", "r²SCAN single point with band energies (18 atoms, 120 k-points, bands at 98 k-points): 70 s on 16 vCPUs (Intel Xeon).", "Together these used 11 vCPU-hours."]}}